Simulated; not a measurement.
{"formula": "MnIn2SnCl6", "space_group": "R-3", "property": "refractive index and optical absorption", "method": {"name": "r²SCAN+U+rVV10 by independent particles, moved to HSE06's gap, without excitons, local fields, phonons or spin–orbit coupling", "program": "dft", "known_error": "We have no test on magnets, and in our tests on 54 other crystals with direct gaps over 1.2 eV, it missed the refractive index measured below the gap by 3% on average."}, "notes": ["In a magnet one shift for all transitions is crude, and those within an ion's own shell, which colour many such crystals, are missing.", "The onsets share the error of HSE06's gap. We have no test on such magnets, and in our tests on 44 magnetic insulators of 3d metals HSE06 missed the measured gap by 0.7 eV on average.", "The remaining notes are on the crystal's structure and ground state.", "In our tests on five chlorides and bromides, the gap in r²SCAN with a U was up to 1.5 eV too narrow.", "r²SCAN+U+rVV10 can choose the wrong magnetic order, or give one to a crystal that really has none."], "caution": "Some of these results are doubtful; see the notes after them.", "structure": {"cell": {"a": 7.529, "c": 17.043}, "sites": [["Mn", "3a", 0, 0, 0], ["In", "6c", 0, 0, 0.2334], ["Sn", "3b", 0, 0, 0.5], ["Cl", "18f", 0.0319, 0.4383, 0.7526]], "relaxed_in": "r²SCAN+U+rVV10 (U = 1.7 eV on Mn)", "starting_structure": "a calculated one from the Alexandria database"}, "values": {"refractive_index_at_long_wavelengths": 2.11, "electronic_permittivity": 4.43, "refractive_index_at_589_nm": 2.2, "refractive_index_at_589_nm_by_polarisation": {"across c": 2.22, "along c": 2.17}, "birefringence_at_long_wavelengths": 0.047, "birefringence_at_589_nm": 0.046, "abbe_number": 15, "onset_of_direct_absorption_at_1_per_μm_eV": 3.66, "onset_above_band_gap_eV": 0.43, "onset_of_direct_absorption_at_10_per_μm_eV": 3.98, "direct_absorption_at_589_nm_per_μm": 0, "efficiency_of_an_ideal_solar_cell_0.5_μm_thick_by_direct_absorption_percent": 0.8}, "ground_state": {"method": "r²SCAN+U+rVV10", "program": "dft", "energy_above_hull_meV_per_atom": 65, "magnetic_order": "antiferromagnetic"}, "notes_on_the_results": {"notes": ["Every transition is moved up by 0.57 eV, which makes the least direct gap 3.37 eV, as in HSE06. The band gap in HSE06 is 3.24 eV, and without phonons nothing is absorbed between the two.", "The transition across r²SCAN+U+rVV10's least direct gap is forbidden or nearly so: its Kane energy 2|p|²/m is under 0.01 eV. The first transition at that point whose mean Kane energy is 1 eV or more lies 0.67 eV higher.", "Some polarisation reaches 1 per μm at 3.55 eV, and at 3.80 eV all of them do, a spread of 0.25 eV. By axis, it is first reached at 3.78 eV across c and 3.55 eV along c.", "Up to 10 eV, the mean ε₂, smoothed by 0.1 eV, has a peak of 8.7 at 6.0 eV.", "The order of its spins splits polarisations that the given structure makes alike, so the spread of the onsets is unsure, and the birefringence may owe something to that order."]}, "run_times": {"this_property": ["HSE06 single point with band energies (20 atoms, 18 k-points, bands at 7 k-points, spin-polarised): 36 s on 32 vCPUs (AMD EPYC).", "r²SCAN+U+rVV10 single point with independent-particle optics (20 atoms, 108 k-points, 206 bands, k·p interpolation between the k-points, spin-polarised): 5.5 min on 16 vCPUs (Intel Xeon).", "r²SCAN+U+rVV10 single point with independent-particle optics (20 atoms, 108 k-points, 1 k-point for the optics, 53 empty bands, spin-polarised): 2.5 min on 16 vCPUs (Intel Xeon).", "Together these used 2.4 vCPU-hours."]}}